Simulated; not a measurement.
{"fragment": "CH2NHC", "formula": "C2H3N", "face": "δ-Ni₂Si(100)", "about": "Part of a network of reactions for the thermal atomic layer deposition of Ni2Si on itself. The slab was cut from the crystal at rev-vdW-DF2's lattice (a = 5.016, b = 3.715, c = 7.040 Å), and is 6.9 Å thick, with its lowest 44% of atoms held and Ni outermost. In rev-vdW-DF2 it had the lowest surface energy, by only 1 to 3%, of 57 endings of 9 low-index faces that aren't polar, each in its smallest cell, at chemical potentials midway between those of the film's equilibria with its two neighbouring solids. In rev-vdW-DF2's tests of this slab with Cl, CO and an adatom, a finer k-mesh than the energies' moved an energy of adsorption by up to 0.007 eV (0.5%), a wider cell (where the site was the same) by 0.009 eV (0.7%), and more held layers by 0.07 eV (5.0%), where the percentages are of those energies' mean size. The film is taken to be this form of the crystal, though it may grow in another, or be amorphous.", "method": "Plane-wave PAW DFT. rev-vdW-DF2 made the structures and vibrations, from starts that learned potentials proposed, and r²SCAN+rVV10, optB88-vdW and RPBE are single points on those structures. optB88-vdW is close kin to rev-vdW-DF2, so their agreement shows little, and RPBE has no dispersion, so it binds large fragments too weakly. A star marks what is adsorbed. Each fragment is alone in its cell on a clean face, where a film that grows is crowded and rough. Energies are electronic, with no zero-point energy unless they say so. The slab is Ni48Si24, with its lowest 32 atoms held, in a cell of 1.05 nm² by 22.5 Å, with a dipole correction. Its k-mesh is 2×2 shifted for structures and 3×3 for energies, which are extrapolated from a Gaussian smearing of 0.2 eV. Each energy had a search for lower electronic states. rev-vdW-DF2's also tested for a magnet, and the other methods have spin only where it found one. Free molecules and solids were relaxed in rev-vdW-DF2 too, in cells and meshes of their own, and each method has one cutoff for them and the slab. Atoms count as bonded within 1.22 times the sum of their covalent radii plus 0.1 Å, and hollows of different stacking aren't told apart. Wavenumbers are with the slab held still, so by the reduced mass the stretch of a bond to one of its atoms is too low, by up to about half where that atom is much the lighter.", "search": "The learned potential PET-MAD relaxed 112 starts, which were made by docking it at random sites. It then tried 64 changes to the lowest. Another learned potential relaxed 144 more starts. DFT relaxed 5 of the proposed structures.", "known_errors": ["Against 9 binding energies of H, O and small molecules on Ru, Rh and Ir, derived from measurements, the mean absolute error was 0.33 eV (29% of the mean size) in rev-vdW-DF2, 0.49 (43%) in r²SCAN+rVV10, 0.33 (29%) in optB88-vdW and 0.29 (25%) in RPBE. In rev-vdW-DF2, all of them were too strong. RPBE's error is mostly that of NH₃ and two alkanes, which it binds too weakly or not at all. In rev-vdW-DF2, 7 differences between them of over 0.2 eV (0.61 on average) were 25% off, and 100% had the right sign. So rev-vdW-DF2 missed our pass mark (0.2 eV and 25%, with differences under 50% off and 85% right in sign). Trends between faces are barely tested. No measured case had a halogen, a precursor or a large ligand, or was on Mo or a compound.", "A random 75 early fragments were searched again, about three times as hard and from another seed. In rev-vdW-DF2 that found a state over 0.1 eV lower (3% of a mean formation energy) in 6 of them, by at most 0.8 eV. The larger ones among them had had about 50 to 65 starts on PET-MAD, where later ones have 112."], "first_starts_that_became_something_else_on_PET-MAD": {"cyclo[CCH2NH]*": 7, "CH2NC* + H*": 2}, "formation_energy_eV": {"reaction": "2 CH4(g) + NH3(g) → CH2NHC* + 4 H2(g)", "rev-vdW-DF2": 3.25, "r²SCAN+rVV10": 3.46, "optB88-vdW": 3.35, "RPBE": 4.44, "range": "1.19 eV, 33% of their mean size (0.21 eV without RPBE)", "signs": "agree"}, "in_rev-vdW-DF2": {"bonded": "C to 3 Ni and 1 Si; N to 1 Ni; C to 1 Si", "bonds_to_the_slab_Å": {"C1–Ni(s)": [1.89, 1.95, 1.98], "C1–Si(s)": [2.03], "N2–Ni(s)": [1.99], "C4–Si(s)": [1.97]}, "own_bonds_Å": {"C1–N2": 1.41, "N2–H3": 1.02, "N2–C4": 1.49, "C4–H5": 1.1, "C4–H6": 1.1}, "bader_charge_e": -1.28, "bader_charges_e": {"C1": -0.45, "N2": -1.02, "H3": 0.4, "C4": -0.26, "H5": 0.03, "H6": 0.03}, "work_function_eV": {"clean": 4.95, "with_it": 4.28}, "d_band_centre_of_the_bonded_atoms_when_clean_eV": -1.52, "largest_move_of_a_slab_atom_Å": 0.19, "poses_and_their_eV_above_it_on_the_structures_mesh": [["C to 3 Ni and 1 Si; C to 1 Si", 0.0], ["C to 3 Ni and 1 Si; N to 1 Ni; C to 1 Si", 0.0], ["C to 2 Ni and 1 Si; C to 1 Ni", 0.02], ["C to 1 Ni and 1 Si; C to 1 Ni", 0.11], ["C to 2 Ni and 1 Si; C to 2 Ni", 0.18]], "structure_Å": "C1 0.00 0.00 0.53; N2 -0.99 0.23 1.50; H3 -0.67 0.47 2.44; C4 -2.28 -0.50 1.38; H5 -3.02 -0.03 2.05; H6 -2.16 -1.57 1.65; Ni(s) -0.54 -0.62 -1.27; Si(s) 1.14 1.12 -0.73; Ni(s) -1.06 1.56 0.01; Ni(s) 1.44 -1.12 0.06; Si(s) -2.75 -0.30 -0.52"}, "run_times": ["a search for a fragment's poses with the learned potential PET-MAD (78 atoms): 361 s on 16 vCPUs (Intel Xeon).", "relaxations with a learned potential, and not DFT (78 atoms): 22 s on one shared H100.", "rev-vdW-DF2 relaxation of a slab, 6 runs (72 to 78 atoms): 23 to 261 s each on 16 vCPUs (AMD EPYC, Intel Xeon).", "rev-vdW-DF2 single point on a slab, with a search for lower electronic states, 4 runs (72 to 78 atoms): 21 to 988 s each on 16 vCPUs (AMD EPYC, Intel Xeon).", "r²SCAN+rVV10 single point on a slab, with a search for lower electronic states, 2 runs (72 to 78 atoms): 89 to 306 s each on 16 vCPUs (AMD EPYC, Intel Xeon).", "optB88-vdW single point on a slab, with a search for lower electronic states, 2 runs (72 to 78 atoms): 32 to 148 s each on 16 vCPUs (AMD EPYC, Intel Xeon).", "RPBE single point on a slab, with a search for lower electronic states, 2 runs (72 to 78 atoms): 26 to 34 s each on 16 vCPUs (AMD EPYC).", "rev-vdW-DF2 force constants of an adsorbate by finite differences in the DFT code (78 atoms): 393 s on 16 vCPUs (AMD EPYC)."]}